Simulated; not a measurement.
{"formula": "Ca3Ga4O9", "space_group": "Cmm2", "property": "Seebeck coefficient against doping and temperature", "of": {"carriers": "electrons"}, "method": {"name": "Boltzmann equation at a constant relaxation time, on HSE06's bands with spin–orbit coupling, as our own script fitted them to its levels and r²SCAN's", "program": "The DFT code and BoltzTraP2 26.3.1", "known_error": "In our only tests with gaps over 1 eV in r²SCAN, on three oxides and TiCoSb, whose gaps reach 2.2 eV, it fell short of all 14 measured coefficients, typically by a third. Our checks add no k-points between the lines that a note describes, so a value can occasionally be off by several times what they show, above all where many bands cross near an edge, as in a supercell."}, "notes": ["Each mass is that of one parabolic band with as many electrons and the same conductivity or Seebeck coefficient.", "The values without an axis are for grains of all orientations side by side.", "While one sign of carrier conducts, the coefficient depends on how the relaxation time changes with energy, and not on its length. The second set of values has scattering in proportion to the density of states, which in doped crystals missed measurements by more, nearly always falling short, and sometimes had the wrong sign.", "The highest power factor is sought among the dopings of 10¹⁷ to 10²¹ per cm³ that give the coefficient the carriers' own sign, and leave the Fermi level within 0.5 eV of the gap.", "Doping only moves the Fermi level in the static crystal's bands, which is crude at 10²¹ per cm³. Phonon drag and polarons are left out, and whether the crystal can be so doped or so heated isn't calculated.", "The remaining notes are on the crystal's structure and ground state.", "The gap in r²SCAN is typically 20 to 30% too narrow, by our tests."], "caution": "Some of these results are doubtful; see the notes after them.", "values": {"net_doping_per_cm3": [1e+18, 1e+19, 1e+20, 1e+21], "seebeck_coefficient_microvolt_per_K": {"300 K": [-370, -182, -54, null], "600 K": [-460, -266, -101, null], "900 K": [-513, -317, -139, null]}, "seebeck_coefficient_with_scattering_by_density_of_states_microvolt_per_K": {"300 K": [-324, -143, -32, null], "600 K": [-412, -219, -66, null], "900 K": [-463, -268, -96, null]}, "seebeck_coefficient_by_axis_microvolt_per_K": {"a": {"300 K": [-370, -182, -54, null], "600 K": [-460, -266, -101, null], "900 K": [-513, -317, -138, null]}, "b": {"300 K": [-369, -182, -54, null], "600 K": [-460, -266, -101, null], "900 K": [-513, -316, -138, null]}, "c": {"300 K": [-370, -182, -54, null], "600 K": [-460, -266, -102, null], "900 K": [-514, -318, -140, null]}}, "conductivity_over_relaxation_time_1e18_per_ohm_m_s": {"300 K": [0.072, 0.72, 6.7, null], "600 K": [0.07, 0.7, 6.6, null], "900 K": [0.068, 0.67, 6.4, null]}, "conductivity_over_relaxation_time_by_axis_1e18_per_ohm_m_s": {"a": {"300 K": [0.075, 0.74, 7.0, null], "600 K": [0.073, 0.72, 6.8, null], "900 K": [0.07, 0.7, 6.6, null]}, "b": {"300 K": [0.072, 0.72, 6.7, null], "600 K": [0.07, 0.69, 6.6, null], "900 K": [0.067, 0.67, 6.4, null]}, "c": {"300 K": [0.07, 0.69, 6.5, null], "600 K": [0.068, 0.67, 6.4, null], "900 K": [0.065, 0.65, 6.2, null]}}, "fermi_level_above_the_conduction_band_bottom_eV": {"300 K": [-0.04, 0.03, 0.2, null], "600 K": [-0.15, -0.02, 0.18, null], "900 K": [-0.27, -0.08, 0.16, null]}, "conductivity_mass_in_electron_masses": {"300 K": [0.39, 0.39, 0.42, null], "600 K": [0.4, 0.41, 0.43, null], "900 K": [0.42, 0.42, 0.44, null]}, "seebeck_mass_in_electron_masses": {"300 K": [0.38, 0.38, 0.39, null], "600 K": [0.39, 0.39, 0.39, null], "900 K": [0.39, 0.39, 0.39, null]}, "highest_power_factor_over_relaxation_time_1e10_W_per_m_K2_s": {"300 K": 2.5, "600 K": 7.0, "900 K": 12}, "doping_at_that_power_factor_per_cm3": {"300 K": 2e+19, "600 K": 6e+19, "900 K": 1e+20}, "seebeck_coefficient_at_that_power_factor_microvolt_per_K": {"300 K": -134, "600 K": -134, "900 K": -141}, "gap_of_these_bands_eV": 4.43}, "structure": {"cell": {"a": 14.346, "b": 16.776, "c": 5.309}, "sites": [["Ca", "2a", 0, 0, 0], ["Ca", "4d", 0.2401, 0, 0.0519], ["Ca", "4e", 0, 0.4022, 0.0957], ["Ca", "8f", 0.1295, 0.2097, 0.0381], ["Ga", "4d", 0.3878, 0, 0.6121], ["Ga", "4e", 0, 0.2624, 0.532], ["Ga", "8f", 0.1088, 0.0941, 0.5148], ["Ga", "8f", 0.2005, 0.3346, 0.5649], ["O", "2b", 0, 0.5, 0.7802], ["O", "4c", 0.25, 0.25, 0.761], ["O", "4d", 0.1021, 0, 0.343], ["O", "4d", 0.3914, 0, 0.2728], ["O", "4e", 0, 0.1543, 0.4038], ["O", "4e", 0, 0.2718, 0.869], ["O", "8f", 0.1006, 0.3048, 0.3645], ["O", "8f", 0.1133, 0.0899, 0.8505], ["O", "8f", 0.1697, 0.4149, 0.7782], ["O", "8f", 0.207, 0.1393, 0.3412]], "relaxed_in": "r²SCAN", "starting_structure": "a measured one from the Crystallography Open Database"}, "ground_state": {"method": "r²SCAN", "program": "dft", "energy_above_hull_meV_per_atom": 0, "magnetic_order": "none"}, "notes_on_the_results": {"notes": ["The bands are r²SCAN's, corrected by a fit to HSE06's own levels at 35 k-points. Near the edges the fit misses a point that is left out of it by about 3 meV, on average.", "The bands have a gap of 4.43 eV, against a gap of 3.37 eV in r²SCAN with spin–orbit coupling.", "Within 0.3 eV of their bottom, the conduction bands have minima at Γ (one valley).", "The sums count the calculated bands' states within 1.2 eV of the band edges, with BoltzTraP2's limit on the Fermi function's argument (fd._FD_XMAX) set to 60. For the second set, our script finds the mean squared velocity at each energy in bins of 0.005 meV, on up to eight randomly shifted k-meshes.", "BoltzTraP2 interpolated the bands from 239 k-points that symmetry leaves distinct, and misses further points near the edges by about 1 meV. The crystal's lattice planes lie up to 10.9 Å apart, so each k-point near a band edge was put on a line of 12 across the zone, at right angles to those planes. As a check, the sums were repeated with lines of half as many, with other random shifts. That changes the given tables of Seebeck coefficients and conductivities by 1% or less, with a coefficient's size taken as at least 86 μV/K and at most 500.", "A null Seebeck coefficient at one doping is where the Fermi level would lie over 0.5 eV beyond the gap, which wasn't calculated."]}, "run_times": {"this_property": ["r²SCAN+SOC single point with band energies, 5 runs (48 atoms, 16 k-points): from 73 s (bands at 5 k-points) to 3.4 min (bands at 30 k-points) on 16 vCPUs (AMD EPYC), summing to 12 min.", "Gaussian-process model of a hybrid's correction to the bands, 3 runs: 1 to 2 s each on 4 vCPUs (Intel Xeon), summing to 5 s.", "HSE06+SOC single point with band energies, 5 runs (48 atoms, 8 k-points, bands at 6 k-points, light settings): 15 to 24 min each on 8 vCPUs (AMD EPYC), summing to 1.7 h.", "r²SCAN+SOC single point with band energies, 5 runs (48 atoms, 16 k-points): from 3.4 min (bands at 34 k-points) to 11 min (bands at 35 k-points) on 16 vCPUs (Intel Xeon), summing to 35 min.", "BoltzTraP2, band interpolation and Boltzmann transport, 2 runs (48 atoms, 54 bands): 42 s (170 irreducible k-points) and 49 s (239 irreducible k-points) on 4 vCPUs (Intel Xeon).", "BoltzTraP2, band interpolation and search for valleys (48 atoms, 54 bands, 74 irreducible k-points): 3 s on 4 vCPUs (Intel Xeon).", "Together these used 26 vCPU-hours."]}}